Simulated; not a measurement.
{"series": "O (between the sites) paired with another guest in Nb", "what_changes": "the other guest", "about": "These values are gathered from the members' own records, and the series may have further members that aren't given here. A pair of members is compared in the methods that have both. The methods disagree on it if two put it in opposite orders, each by more than any stated margin, and it's otherwise too close to tell if one is within that margin. Signs are counted likewise. A percentage is null where the mean size is within the margin. Agreement between methods doesn't show that they're right.", "quantities": [{"quantity": "the greatest binding energy among the forms calculated, positive where the two attract, in eV", "methods_and_checks": ["Plane-wave PAW DFT in VASP 6.6.1, at 0 K and with no zero-point energy, in one periodic supercell of the ideal crystal. The learned potential PET-MAD proposed starts, and r²SCAN relaxed them. PBEsol and RPBE are single points on those structures, scaled to each one's own volume, and might themselves prefer others. All three share r²SCAN's corrections for a denser k-mesh and for elastic images. Against five measured pairs of substitutional metals in Cu and Ag, r²SCAN's mean error is 0.03 eV (29%), and it missed our mark on their differences, so close members may be out of order. It binds six measured pairs with interstitial guests in Nb and Ta 8 to 80% too weakly, which met our mark for two interstitials, and missed it for an interstitial with a substitutional guest. Compounds haven't been checked. In three tests in Al and Cu, a larger cell moved r²SCAN's values by 0.001 to 0.08 eV (2 to 60%)."], "members": [{"member": "H (between the sites)", "note": "r²SCAN's are 4.08 Å apart.", "r²SCAN": 0.059, "PBEsol": 0.064, "RPBE": 0.053}, {"member": "Ta (in place of Nb)", "note": "r²SCAN's are 5.07 Å apart.", "r²SCAN": 0.059, "PBEsol": 0.051, "RPBE": 0.052}, {"member": "Ti (in place of Nb)", "note": "r²SCAN's are 1.95 Å apart.", "r²SCAN": 0.51, "PBEsol": 0.541, "RPBE": 0.478}, {"member": "V (in place of Nb)", "note": "r²SCAN's are 1.92 Å apart. Its own record lists doubts.", "r²SCAN": 0.412, "PBEsol": 0.53, "RPBE": 0.462}], "agreement": {"margin": 0.02, "all methods": {"on_each_member's_sign": {"agree": 4, "disagree": 0}, "on_each_pair's_order": {"agree": 4, "disagree": 0, "too_close_to_tell": 2}}, "PBEsol against r²SCAN": {"on_each_member's_sign": {"agree": 4, "disagree": 0}, "on_each_pair's_order": {"agree": 4, "disagree": 0, "too_close_to_tell": 2}, "mean_difference": 0.0365, "mean_absolute_difference_as_percent_of_the_mean_size": 15.6, "mean_absolute_difference_in_changes_between_members_as_percent_of_their_mean_size": 23.7}, "RPBE against r²SCAN": {"on_each_member's_sign": {"agree": 4, "disagree": 0}, "on_each_pair's_order": {"agree": 4, "disagree": 0, "too_close_to_tell": 2}, "mean_difference": 0.00125, "mean_absolute_difference_as_percent_of_the_mean_size": 9.1, "mean_absolute_difference_in_changes_between_members_as_percent_of_their_mean_size": 14.5}}}, {"quantity": "the binding energy of the closest form calculated (r²SCAN's lowest of any within 0.15 Å of the least distance), positive where the two attract, in eV", "methods_and_checks": ["Plane-wave PAW DFT in VASP 6.6.1, at 0 K and with no zero-point energy, in one periodic supercell of the ideal crystal. The learned potential PET-MAD proposed starts, and r²SCAN relaxed them. PBEsol and RPBE are single points on those structures, scaled to each one's own volume, and might themselves prefer others. All three share r²SCAN's corrections for a denser k-mesh and for elastic images. Against five measured pairs of substitutional metals in Cu and Ag, r²SCAN's mean error is 0.03 eV (29%), and it missed our mark on their differences, so close members may be out of order. It binds six measured pairs with interstitial guests in Nb and Ta 8 to 80% too weakly, which met our mark for two interstitials, and missed it for an interstitial with a substitutional guest. Compounds haven't been checked. In three tests in Al and Cu, a larger cell moved r²SCAN's values by 0.001 to 0.08 eV (2 to 60%)."], "members": [{"member": "H (between the sites)", "note": "r²SCAN's are 2.16 Å apart.", "r²SCAN": -0.416, "PBEsol": -0.405, "RPBE": -0.386}, {"member": "Ta (in place of Nb)", "note": "r²SCAN's are 2.04 Å apart.", "r²SCAN": -0.03, "PBEsol": -0.036, "RPBE": -0.034}, {"member": "Ti (in place of Nb)", "note": "r²SCAN's are 1.95 Å apart.", "r²SCAN": 0.51, "PBEsol": 0.541, "RPBE": 0.478}, {"member": "V (in place of Nb)", "note": "r²SCAN's are 1.92 Å apart. Its own record lists doubts.", "r²SCAN": 0.412, "PBEsol": 0.53, "RPBE": 0.462}], "agreement": {"margin": 0.02, "all methods": {"on_each_member's_sign": {"agree": 4, "disagree": 0}, "on_each_pair's_order": {"agree": 5, "disagree": 0, "too_close_to_tell": 1}}, "PBEsol against r²SCAN": {"on_each_member's_sign": {"agree": 4, "disagree": 0}, "on_each_pair's_order": {"agree": 5, "disagree": 0, "too_close_to_tell": 1}, "mean_difference": 0.0385, "mean_absolute_difference_as_percent_of_the_mean_size": 12.1, "mean_absolute_difference_in_changes_between_members_as_percent_of_their_mean_size": 12.2}, "RPBE against r²SCAN": {"on_each_member's_sign": {"agree": 4, "disagree": 0}, "on_each_pair's_order": {"agree": 5, "disagree": 0, "too_close_to_tell": 1}, "mean_difference": 0.011, "mean_absolute_difference_as_percent_of_the_mean_size": 8.5, "mean_absolute_difference_in_changes_between_members_as_percent_of_their_mean_size": 8.7}}}]}